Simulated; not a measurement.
{"formula": "Ag2Nb4O11", "space_group": "R-3c", "property": "orbital make-up of the electronic states", "method": {"name": "r²SCAN, with Löwdin's projections of the states", "program": "our DFT code", "known_error": "In our tests on 61 crystals, our DFT code and VASP agreed within 0.05 eV on a centre and 1 point on a share nine times in ten, but another choice of orbitals often changes a share by 10 to 60% of itself, and typically moves a centre by 0.1 eV, or by 0.3 for an early metal's d and 0.7 for a metal's p."}, "notes": ["Our DFT code projects the states on free atoms' orbitals, made orthogonal by Löwdin's method, and our own script averages over energy, so counts and shares are approximate.", "A shell's centre is the mean energy of the middle 80% of its filled states, over all its element's atoms, and its marks are the means around their 10% and 90% points. Its count includes its share of the bonds, so a formally empty shell has one too.", "What a shell has below the lowest energy that is counted, as in the 2s bands of N, O and F, is left out, so its count can be short.", "Energies are from the valence-band top, and states are counted down to −12 eV. A shell may have gaps between its marks, so its centre is a mean and needn't be a level. Weight in a distant band can pull a mark far out, and the centre too.", "The shares of the highest filled and the lowest empty state are means over any states that are degenerate with them. Those within 0.3 eV can differ, since a flatter band nearby can outweigh that state.", "The rest of the states lies in shells that aren't named, such as most elements' outer s, or in no orbital, as between the atoms. Most metals' empty p shells aren't projected on, so their neighbours' counts and shares take in part of that weight.", "The remaining notes are on the crystal's structure and ground state.", "A measured crystal that otherwise matches it is reported with a distortion to a lower symmetry, which the calculated one lacks.", "r²SCAN puts Cu's and Ag's filled d levels too high, so such a compound's gap is typically 0.8 to 1.5 eV too narrow, and can close."], "values": {"filled_shells": {"Ag 4d": {"electrons_per_atom": 9.9, "centre_eV": -1.13, "lower_mark_eV": -2.7, "upper_mark_eV": -0.2}, "Nb 4d": {"electrons_per_atom": 2.5, "centre_eV": -4.35, "lower_mark_eV": -5.9, "upper_mark_eV": -1.8}, "O 2p": {"electrons_per_atom": 4.9, "centre_eV": -2.94, "lower_mark_eV": -5.4, "upper_mark_eV": -0.8}}, "shares_within_0.3_eV_of_the_valence_band_top_percent": {"Ag 4d": 54, "O 2p": 41, "Nb 4d": 3, "the rest": 2}, "shares_within_0.3_eV_of_the_conduction_band_bottom_percent": {"Nb 4d": 81, "O 2p": 12, "the rest": 6}, "shares_of_the_highest_filled_state_percent": {"Ag 4d": 51, "O 2p": 46, "Nb 4d": 1, "the rest": 2}, "shares_of_the_lowest_empty_state_percent": {"Nb 4d": 85, "O 2p": 10, "the rest": 5}}, "structure": {"cell": {"a": 6.218, "c": 36.953}, "sites": [["Ag", "12c", 0, 0, 0.1702], ["Nb", "6b", 0, 0, 0], ["Nb", "18e", 0.3628, 0, 0.25], ["O", "12c", 0, 0, 0.0933], ["O", "18e", 0.7533, 0, 0.25], ["O", "36f", 0.0354, 0.2773, 0.531]], "relaxed_in": "r²SCAN", "starting_structure": "a calculated one from the Materials Project"}, "ground_state": {"method": "r²SCAN", "program": "our DFT code", "energy_above_hull_meV_per_atom": 8, "magnetic_order": "none"}, "run_times": {"this_property": ["Our DFT code, r²SCAN single point with density of states (34 atoms, 5×5×5 k-mesh, 11×11×11 k-mesh for the density of states): 75 s on 16 vCPUs (AMD EPYC)."]}}